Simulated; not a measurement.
{"formula": "Ba6Te3SCl2", "space_group": "C2/m", "property": "plasma frequency and Fermi velocity", "method": {"name": "r²SCAN+rVV10", "program": "The DFT code and BoltzTraP2 26.3.1", "known_error": "In our tests on 28 metals, its plasma frequencies missed the measured ones by 13% in the median and were mostly too high, most of all in the magnets Fe and FeSn, at 1.7 and 2.6 times the measured."}, "notes": ["BoltzTraP2 interpolated the bands from 950 irreducible k-points. The sums over the Fermi surface are at 300 K, without spin–orbit coupling. The plasma frequency is Drude's, unscreened. All electrons are taken to have one mean free path λ, which isn't calculated. Correlations that make electrons heavier are left out."], "structure": {"cell": {"a": 8.248, "b": 14.278, "c": 8.035, "beta": 109.94}, "sites": [["Ba", "4i", 0.2563, 0, 0.7368], ["Ba", "8j", 0.2394, 0.3387, 0.7336], ["Te", "2a", 0, 0, 0], ["Te", "4g", 0, 0.3295, 0], ["S", "2d", 0, 0.5, 0.5], ["Cl", "4h", 0, 0.1658, 0.5]], "relaxed_in": "r²SCAN+rVV10", "starting_structure": "a calculated one from the Alexandria database"}, "values": {"plasma_frequency_eV": 2.94, "rms_fermi_velocity_1e5_m_per_s": 5.71, "resistivity_times_mean_free_path_1e-16_ohm_m2": 33.2, "lowest_plasma_frequency_eV": 2.85, "highest_plasma_frequency_eV": 2.99, "resistivity_times_mean_free_path_along_best_axis_1e-16_ohm_m2": 31.8, "resistivity_times_mean_free_path_along_worst_axis_1e-16_ohm_m2": 34.7}, "ground_state": {"method": "r²SCAN+rVV10", "program": "dft", "energy_above_hull_meV_per_atom": 31, "magnetic_order": "none"}, "notes_on_the_results": {"notes": ["The plasma frequency is 2.99 eV along b, 2.98 at 20° from c and 2.85 at 20° from the normal to the bc plane, with a root mean square of 2.94. On their own k-mesh, these sums have 0.38 states per eV and atom at the Fermi level.", "The resistivity times λ is 31.8 × 10⁻¹⁶ Ω m² along b, 33.2 at 8° from [10−1] and 34.7 at 9° from [101], with a harmonic mean of 33.2."]}, "run_times": {"this_property": ["r²SCAN+rVV10 single point with band energies, 7 runs (12 atoms, 5×5×5 k-mesh): from 19 s (bands at 150 k-points) to 79 s (bands at 950 k-points) on 16 vCPUs (Intel Xeon), summing to 4.9 min.", "BoltzTraP2, band interpolation and Boltzmann transport, 4 runs (12 atoms): from 3 s (4 bands, 63 irreducible k-points) to 5 s (5 bands, 950 irreducible k-points) on 4 vCPUs (Intel Xeon), summing to 14 s.", "Together these used 80 vCPU-minutes."]}}